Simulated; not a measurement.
{"formula": "InZrF5", "space_group": "P2_1/c", "property": "relaxed structure and formation energy", "method": {"name": "r²SCAN", "program": "dft", "known_error": "On oxides and halides in our tests, it missed measured formation enthalpies by 0.07 eV per atom and volumes by 1% on average. Its competing phases and elements may have used any of our builds. Put on one zero, their energies agreed within 0.13 meV per atom in nine of ten, but about one magnetic run in fifty ended in another state."}, "notes": ["The hull is built from a list of measured and predicted phases of these elements, in the same method. Most of those were relaxed by a learned potential and then loosely by DFT, which in a few left the potential's cell as it was.", "In our tests the cohesive energies of 22 transition metals missed by 0.4 eV per atom on average, and a compound carries its elements' errors in proportion.", "A label such as F1 counts that element's sites, in the structure's order.", "Our list of phases has no other structure of this formula, so none was compared.", "The gap of a halide in r²SCAN is typically 25 to 35% too narrow, by our tests."], "structure": {"cell": {"a": 7.361, "b": 7.972, "c": 7.894, "beta": 113.61}, "sites": [["In", "4e", 0.0185, 0.0951, 0.3006], ["Zr", "4e", 0.4871, 0.663, 0.662], ["F", "4e", 0.195, 0.7104, 0.5963], ["F", "4e", 0.226, 0.2178, 0.6793], ["F", "4e", 0.324, 0.0086, 0.9395], ["F", "4e", 0.477, 0.7128, 0.929], ["F", "4e", 0.485, 0.5627, 0.2051]], "relaxed_in": "r²SCAN", "before_relaxation": {"source": "a guess, made by putting other elements into another crystal's structure, and relaxing or resizing it with learned potentials", "space_group": "P2_1/c", "cell": {"a": 7.357, "b": 7.917, "c": 7.891, "beta": 115.61}, "sites": [["In", "4e", 0.0397, 0.0712, 0.2978], ["Zr", "4e", 0.4842, 0.6638, 0.6605], ["F", "4e", 0.1878, 0.7007, 0.5915], ["F", "4e", 0.2225, 0.2199, 0.6718], ["F", "4e", 0.3228, 0.0104, 0.935], ["F", "4e", 0.4759, 0.7098, 0.9288], ["F", "4e", 0.4793, 0.5637, 0.203]]}}, "values": {"formation_energy_eV_per_atom": -3.423, "energy_above_hull_meV_per_atom": 6, "cohesive_energy_eV_per_atom": 5.21, "band_gap_eV": 3.61, "gap_is_direct": false, "least_direct_gap_eV": 3.64, "density_g_per_cm3": 4.71, "volume_Å3_per_atom": 15.16, "magnetic_order": "none", "dimensions_of_bonding": 3, "is_polar": false, "nearest_neighbours_Å": {"Zr–F": 2.02, "In–F": 2.56}, "neighbours": {"In": "6 F (3 at 2.56 to 2.61 and 3 at 2.93 to 3.12 Å) [1 more F at 3.45 Å]", "Zr": "8 F at 2.02 to 2.23 Å [ZrF₈ triangular dodecahedron]", "F1 and F2": "1 Zr at 2.02 to 2.04 Å and 2 In (1 at 2.56 to 2.58 and 1 at 2.93 to 3.03 Å)", "F3": "2 Zr at 2.17 and 2.23 Å (115° apart) and 1 In at 2.61 Å", "F4 and F5": "2 Zr at 2.05 to 2.21 Å (160 to 161° apart)"}, "shortest_distances_of_other_pairs_Å": {"In–In": 3.6, "Zr–Zr": 3.7}, "lowest_mixture_of_other_formulas": [{"formula": "InZr3F15", "space_group": "R-3c", "share_of_atoms": 0.905, "formation_energy_eV_per_atom": -3.79, "structure_is_from": "the Materials Project"}, {"formula": "In", "share_of_atoms": 0.095}], "energy_above_that_mixture_meV_per_atom": 6}, "notes_on_the_results": {"notes": ["DFT reaches this structure both by itself and after a learned potential has taken the relaxation's first steps. No distortion of lower symmetry was looked for, except any that an order of spins or orbitals brings, so the crystal may be unstable against one.", "Through its 6 F, In shares edges with 3 In and 2 Zr, and corners with 2 In (In–F–In 90°) and 3 Zr. Through its 8 F, Zr shares edges with 2 In and 1 Zr, and corners with 3 In and 4 Zr.", "The formation energy is relative to tetragonal In, ω-Zr (lower in r²SCAN than its usual form) and F₂ molecules.", "No moments survive from a start with parallel spins.", "The band gap is indirect, from a point near k = (0.42, 0.25, −0.08) to a point near k = (0.11, 0, −0.23). The least direct gap lies at a point near k = (0, 0.17, 0). Here k is in the reciprocal axes of the conventional cell."]}, "run_times": {"relaxation_and_ground_state": ["The learned potential PET-MAD, first guess at the structure, which DFT may not use (28 atoms): 22 s on 4 vCPUs (AMD EPYC).", "r²SCAN single point, 2 runs (28 atoms, spin-polarised): 9 s (3×3×3 k-mesh) and 13 s (24 k-points) on 16 vCPUs (AMD EPYC).", "r²SCAN relaxation, 3 runs (28 atoms): from 11 s (16 k-points, 6 steps) to 16 s (24 k-points, 9 steps) on 16 vCPUs (AMD EPYC), summing to 41 s.", "r²SCAN single point with band energies, 2 runs (28 atoms, 3×3×3 k-mesh): 14 s (bands at 44 k-points) and 15 s (bands at 48 k-points) on 16 vCPUs (AMD EPYC).", "Together these used 26 vCPU-minutes."]}}